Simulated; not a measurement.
{"formula": "Ra2LaCu2CoO7", "space_group": "Pmmm", "property": "magnetic ground state among collinear orders", "method": {"name": "r²SCAN+U (U = 2.3 eV on Co)", "program": "dft", "known_error": "On oxides and halides with a U in our tests, it told rightly whether a magnet has a net moment or is an antiferromagnet in 158 of 184, missed measured ordered moments by 0.3 μB on average, and gave an order to 10 of 11 that really have none."}, "notes": ["The moments are spins alone, and a site's is that within a sphere whose radius is about 0.4 of its atom's shortest bond.", "A label such as O4 counts that element's sites, in the structure's order.", "The values with spin–orbit coupling rest on a further run, with no atom moved and the spins started along c. All the others leave it out.", "One compound that might be among its lowest competing phases, Ra₈Co₇O₂₁ (structure by analogy, space group Fdd2, with 72 atoms in its primitive cell), went uncalculated, so the energy above the hull may be too low.", "Nearly all the compounds of Ra from which the hull is built are copies of like elements' compounds, so a missing competing phase is likelier than usual.", "r²SCAN binds monovalent Cu in oxides too weakly against divalent Cu and the metal, by about 0.1 eV for each Cu atom in our test against measurement. So it makes Cu₂O unstable against CuO and Cu, though the real one is stable."], "caution": "Some of these results are doubtful; see the notes after them.", "structure": {"cell": {"a": 3.953, "b": 3.928, "c": 12.123}, "sites": [["Ra", "2q", 0, 0, 0.3172], ["La", "1a", 0, 0, 0], ["Cu", "2t", 0.5, 0.5, 0.144], ["Co", "1h", 0.5, 0.5, 0.5], ["O", "1d", 0.5, 0, 0.5], ["O", "2r", 0, 0.5, 0.1306], ["O", "2s", 0.5, 0, 0.1287], ["O", "2t", 0.5, 0.5, 0.352]], "relaxed_in": "r²SCAN+U (U = 2.3 eV on Co)", "starting_structure": "a guess, made by putting other elements into another crystal's structure, with its cell estimated from like compounds, by learned potentials and a fit to DFT's volumes"}, "values": {"magnetic_order": "antiferromagnetic", "kind_of_order_is_decided_in_this_method": true, "net_moment_μB_per_formula_unit": 0.0, "site_moments_μB": {"Cu": [0.5, -0.5], "Co": [1.71, -1.71], "O4": [0.08, -0.08]}, "with_spin_orbit": {"sizes_of_spin_moments_μB": {"Cu": 0.5, "Co": 1.71}}, "without_it_on_the_same_k_points": {"sizes_of_spin_moments_μB": {"Cu": 0.5, "Co": 1.71}}, "list_of_orders": [{"order": "the ground state's order (spins opposed in all of the other Co–Co pairs at 3.94 Å, all of the bridged Co–Co pairs at 3.94 Å and all of the Co–Co pairs at 12.14 Å)", "energy_meV_per_magnetic_atom": -59}, {"order": "spins opposed in all of the other Co–Co pairs at 3.94 Å, all of the bridged Co–Co pairs at 3.94 Å and none of the Co–Co pairs at 12.14 Å", "energy_meV_per_magnetic_atom": -52}, {"order": "spins opposed in all of the other Co–Co pairs at 3.94 Å, none of the bridged Co–Co pairs at 3.94 Å and none of the Co–Co pairs at 12.14 Å (no moment on Cu)", "energy_meV_per_magnetic_atom": -1.1}, {"order": "parallel spins (0.1 μB on Cu)", "energy_meV_per_magnetic_atom": 0}]}, "ground_state": {"method": "r²SCAN+U", "program": "dft", "energy_above_hull_meV_per_atom": 25}, "notes_on_the_results": {"notes": ["By their coarse meshes of k-points, the list's energies can be several meV off.", "Spins are opposed in all of the Co–Co pairs at 3.93 Å and in all at 3.95 Å. The spins form alternating (111) layers, 2.7 Å apart. The pairs that O bridges at over 140° are Co–O–Co at 3.93 Å (180°), all opposed; Cu–O–Cu at 3.93 Å (169°) and 3.95 Å (171°), all opposed; and Co–O–Cu at 4.32 Å (180°), all opposed.", "This is the lowest state found from 18 collinear starts. The list's distances and energies, per Co, are from rougher runs with fewer k-points, on the structure relaxed from parallel spins. With the two compared states relaxed and with the full k-points, this state lies 85 meV per Co below parallel spins. The list leaves out further states, from −49 up. In the list, the states at −1.1 and 0 are metals.", "The electrons with a U may settle in several states, and this is the lowest that a search found in this cell. The orbitals with a U have less symmetry than the starting structure, and the atoms were free to follow. A run that starts from free atoms' orbitals, with high parallel spins, ends instead in a metal. Before DFT's relaxation, which may have begun from a structure that a learned potential had relaxed, that lies 3 meV per atom above the lowest state that a search of the orbitals finds.", "The crystal has moments on Cu, which has no U, and in our tests on such compounds the gap in r²SCAN+U was typically a third of HSE06's."]}}